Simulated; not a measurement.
{"formula": "FeNbF6", "space_group": "P-1", "property": "Bader charges", "method": {"name": "r²SCAN+U (U = 2.5 eV on Fe), with Bader's analysis of the density", "program": "our DFT code", "known_error": "In our tests on over 100 crystals, our DFT code's and VASP's mean charges of an element differed by 0.01 e in the median, and by about 0.3 e at most, in perchlorates, where our DFT code's match a calculation with all the electrons."}, "notes": ["A Bader charge is not an oxidation state: in a salt it's usually smaller, and in an alloy it also counts how the atoms share the space.", "Our own script averages the atoms' charges, and gives any maximum of the density on a bond between two like atoms of a non-metal or metalloid to those atoms.", "The remaining notes are on the crystal's structure and ground state.", "r²SCAN+U can choose the wrong magnetic order, or give one to a crystal that really has none."], "caution": "The crystal's structure or ground state is in some doubt; see the notes after the results.", "values": {"mean_charges_e": {"Fe": 1.65, "Nb": 2.75, "F": -0.73}, "mean_basin_volumes_Å3": {"Fe": 9.6, "Nb": 10.4, "F": 15.5}}, "structure": {"cell": {"a": 5.17, "b": 5.207, "c": 5.779, "alpha": 90.35, "beta": 119.18, "gamma": 118}, "sites": [["Fe", "1a", 0, 0, 0], ["Nb", "1g", 0, 0.5, 0.5], ["F", "2i", 0.1161, 0.2617, 0.7499], ["F", "2i", 0.1182, 0.3741, 0.2621], ["F", "2i", 0.5049, 0.1299, 0.2516]], "relaxed_in": "r²SCAN+U (U = 2.5 eV on Fe)", "starting_structure": "a measured one from the Crystallography Open Database"}, "ground_state": {"method": "r²SCAN+U", "program": "our DFT code", "energy_above_hull_meV_per_atom": 2, "magnetic_order": "ferrimagnetic"}, "notes_on_the_results": {"notes": ["The remaining notes are on the crystal's structure and ground state.", "The crystal has moments on Nb, which has no U, and in our tests on such compounds the gap in r²SCAN+U was typically a third of HSE06's."]}, "run_times": {"this_property": ["Our DFT code, r²SCAN+U single point with Bader charges (8 atoms, 392 k-points, spin-polarised): 17 s on 16 vCPUs (AMD EPYC)."]}}